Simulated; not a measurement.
{"property": "core-level binding energies and their shifts (XPS)", "surface": "bare Co(0001)", "species": "Mo(C6H6)2 (bis(benzene)molybdenum), adsorbed whole. Its Mo is bonded to 4 Co of the surface; 3 of its C are each bonded to 1 Co of the surface; 2 of its C are each bonded to 3 Co of the surface. Within the adsorbate 4 Mo–C bonds opened.", "structure_from": "r²SCAN+rVV10 in our DFT code relaxed it, after a search with a learned potential. It's the lowest structure found in which the adsorbate stays whole, and its reactions, which may lead lower, weren't searched for. In that functional it lies at -1.84 eV from the clean slab and the free adsorbate.", "series": ["Core levels after adsorption of compounds of Mo on bare Co(0001), changing the ligands", "Core levels after adsorption of Mo(C6H6)2 on the close-packed faces of bare metals, changing the metal", "Core levels after adsorption of Mo(C6H6)2 on the metals, nitrides and oxides that meet in selective deposition, changing the surface"], "slab": "The slab was cut from the bulk crystal, with 4 atomic layers. The lowest 2 are held at the bulk's places. Here its cell has 64 Co, Mo, 12 C and 12 H in all, on 0.84 nm², which makes 1.19 of the added species per nm².", "definition": "A binding energy is the energy that takes one electron out of that atom's core shell, with the other electrons relaxed and the nuclei held, as in the main line of an X-ray photoelectron spectrum (XPS). It counts from the Fermi level. For a shift from a gas, the clean face's work function is added. A shift is this line less the other, so that a positive one is a higher binding energy. Its initial-state part is the change in the depth of the shell's Kohn–Sham level without a hole, and its final-state part is the rest, which is negative where the hole is better screened. Satellites, multiplets and vibrations are left out.", "method": "Plane-wave PAW DFT in VASP 6.6.1, in r²SCAN, RPBE and PBEsol, all on that one structure, with a cutoff of 450 eV, real-space projectors, Gaussian smearing of 0.15 eV, a shifted 3×3 mesh, and the Coulomb kernel cut off across the vacuum. The PAW files are Co, Mo_sv, C and H. Each energy is the difference of two self-consistent total energies, with and without the hole (ΔSCF). The hole is spherical and has no spin, and the rest of the core is frozen. The runs are spin-polarised, with a free moment. The electron goes to the Fermi level. Our own classical correction, for a charge and its mirror image with the calculated dipole, takes out the repulsion of the hole's periodic images. Charges are Bader's, from critic2, and count the hole's own. They're only a rough guide to a shift, since a hole makes its atom's basin swell, and the border between two atoms of one element moves easily. So a species' gain of Bader electrons overstates what the hole draws from the slab, most of all where its atom is bonded to the surface. A bond here is a distance within about 0.4 Å of the sum of two covalent radii.", "scale": "The calculation gives only differences, so each functional is made to match one measured line of each element, which no shift depends on: Mo 3d5/2 at 227.9 eV from the Fermi level in molybdenum (as given by the X-Ray Data Booklet); C 1s at 290.84 eV in CH4 gas (as given by Wang and Chong, 2025); Co 2p3/2 at 778.06 eV from the Fermi level in CoTe₂ (as given by Shelke et al., 2025).", "known_errors": "Our lab check was on faces of metals, clean and with atoms or small molecules. r²SCAN missed 19 measured shifts of the substrate's own top atoms by 0.07 eV on average, or 20% of their mean size (RPBE by 0.06 eV and PBEsol by 0.06 eV), and by 0.1 at most, and had the right sign in 15 of the 15 of 0.2 eV or more. It missed 34 binding energies by 0.20 eV on average, or 0.05% (RPBE by 0.26 eV and PBEsol by 0.27 eV), and by 0.7 at most. In a change of those from one species or surface to another it missed by 0.29 eV, or 23% of the changes' mean size. That met our own marks. It had no case like this one, with such a species on this sort of substrate, so these values' errors may be larger. A transition metal's own line in a compound is less sure: r²SCAN missed 6 measured shifts of Ti, Cr, Fe and Co between gases by 0.45 eV on average, or 18% (HSE06 by 0.30 eV). The scale of Mo and Co is set in a metallic crystal, and carries over to other materials less well. On such scales r²SCAN's binding energies of gases were off from measurements by -0.1 to +0.1 eV for Sn, -1.2 to -0.3 eV for Ti, -1.1 to -0.3 eV for Cr, +0.3 to +0.4 eV for Fe and +0.2 to +0.9 eV for Co (at most 0.3%), and no other element was tested. A distance between such a line and another element's has that error too, and shifts between like compounds should be surer. On the molecules by which we chose the PAW files, r²SCAN's shifts differed on average from those of all-electron PySCF, whose whole core relaxes, by 0.17 eV for Mo (3%; 4 molecules; 0.04 eV in the final-state part alone), 0.05 eV for C (1%; 10 molecules; 0.03 eV in the final-state part alone) and 0.04 eV for Co (5%; 2 molecules; 0.17 eV in the final-state part alone). In tests on Al, Cu or Ru, a line moved by 0.02 eV on average and 0.07 at most with the holes twice as far apart, at the same coverage (6 holes, in PBEsol); by 0.01 eV on average and 0.02 at most with a finer k-mesh (6 holes, in PBEsol); by 0.04 eV on average and 0.14 at most with a cutoff of 600 eV and exact projectors (6 holes, in r²SCAN). At the top of a tall species the holes' distance moved one by 0.11 eV. No thicker slab of a metal was tested. No shift of a surface species from a free molecule was checked against measurements, and such a one also has the error of the face's vacuum level. The lines are for this coverage, and include the field of the species in the other cells. In three PBEsol tests outside metals, a quarter of the coverage moved a line by 0.14 to 0.37 eV, or 14 to 27% of the species' change to the vacuum level. A line also depends on its structure: bonds 0.02 Å shorter moved one molecule's Hf 4f by 0.22 eV.", "doubts_on_the_structure": ["It counts as whole, but has 4 Mo–C bonds stretched by over 18%, and so has gone part of the way to a reaction."], "not_calculated": "The lines of 1 further sort of atom in or beside the species.", "substrate": {"about": "Its own lines are of a hole in a supercell of 36 atoms of the bulk crystal, at the slab's calculated lattice. The scales' crystals have lattices of their own, so even a pure metal's line can differ a little from the one that sets its scale.", "binding_energy_eV": {"Co 2p3/2": {"r²SCAN": 778.42, "RPBE": 778.29, "PBEsol": 778.35}}, "clean_face's_work_function_eV": {"r²SCAN": 5.01, "RPBE": 4.78, "PBEsol": 5.1}, "work_function_with_the_species_in_r²SCAN_eV": 3.1}, "lines": [{"line": "Mo 3d5/2", "atom": "Mo1", "which_is": "Mo in Mo(C6H6)2, bonded to 8 C, and to 4 Co of the surface", "atoms_like_it_with_itself": 1, "bond_lengths_ang": {"C": "2.23 to 2.37", "surface Co": [2.39, 2.62, 2.77, 3.03]}, "height_over_the_clean_face's_outermost_heavy_atom_ang": 2.1, "doubt": "The atom has a moment, so its measured line is split by the hole's spin, and this is only about the mean of those parts.", "binding_energy_eV": {"r²SCAN": 227.78, "RPBE": 227.77, "PBEsol": 227.79}, "shifts": [{"from": "free Mo(C6H6)2's Mo bonded to 12 C", "eV": {"r²SCAN": 0.37, "RPBE": 0.1, "PBEsol": 0.33}, "initial-state_part_in_r²SCAN_eV": 3.15, "final-state_part_in_r²SCAN_eV": -2.78}], "in_r²SCAN": {"bader_charge_without_and_with_the_hole_e": [0.98, 0.57], "species'_gain_of_bader_electrons_with_the_hole": 1.15, "moment_without_and_with_the_hole_muB": [0.32, 0.31], "correction_for_the_hole's_images_already_included_eV": 0.0}}, {"line": "C 1s", "atom": "C2", "which_is": "C in Mo(C6H6)2, bonded to H and 2 C, and to 3 Co of the surface", "atoms_like_it_with_itself": 2, "bond_lengths_ang": {"H": [1.1], "C": [1.45, 1.46], "surface Co": [2.28, 2.32, 2.32]}, "height_over_the_clean_face's_outermost_heavy_atom_ang": 1.9, "binding_energy_eV": {"r²SCAN": 284.6, "RPBE": 284.64, "PBEsol": 284.75}, "shifts": [{"from": "free Mo(C6H6)2's C bonded to H, 2 C and Mo", "eV": {"r²SCAN": -0.33, "RPBE": -0.46, "PBEsol": -0.22}, "initial-state_part_in_r²SCAN_eV": 2.17, "final-state_part_in_r²SCAN_eV": -2.5}], "in_r²SCAN": {"bader_charge_without_and_with_the_hole_e": [-0.28, -1.23], "species'_gain_of_bader_electrons_with_the_hole": 0.91, "correction_for_the_hole's_images_already_included_eV": 0.0}}, {"line": "C 1s", "atom": "C3", "which_is": "C in Mo(C6H6)2, bonded to H and 2 C, and to Co of the surface", "atoms_like_it_with_itself": 2, "bond_lengths_ang": {"H": [1.09], "C": [1.46, 1.46], "surface Co": [2.06]}, "height_over_the_clean_face's_outermost_heavy_atom_ang": 2.3, "binding_energy_eV": {"r²SCAN": 283.72, "RPBE": 283.8, "PBEsol": 283.91}, "shifts": [{"from": "free Mo(C6H6)2's C bonded to H, 2 C and Mo", "eV": {"r²SCAN": -1.21, "RPBE": -1.3, "PBEsol": -1.07}, "initial-state_part_in_r²SCAN_eV": 1.47, "final-state_part_in_r²SCAN_eV": -2.68}], "in_r²SCAN": {"bader_charge_without_and_with_the_hole_e": [-0.07, -1.19], "species'_gain_of_bader_electrons_with_the_hole": 0.96, "range_of_the_like_atoms'_initial-state_shifts_from_this_one_eV": [0.0, 0.29], "correction_for_the_hole's_images_already_included_eV": 0.0}}, {"line": "C 1s", "atom": "C4", "which_is": "C in Mo(C6H6)2, bonded to H, 2 C and Mo, and to Co of the surface", "atoms_like_it_with_itself": 1, "bond_lengths_ang": {"H": [1.09], "C": [1.45, 1.5], "Mo": [2.34], "surface Co": [2.22]}, "height_over_the_clean_face's_outermost_heavy_atom_ang": 2.5, "binding_energy_eV": {"r²SCAN": 284.12, "RPBE": 284.19, "PBEsol": 284.31}, "shifts": [{"from": "free Mo(C6H6)2's C bonded to H, 2 C and Mo", "eV": {"r²SCAN": -0.82, "RPBE": -0.91, "PBEsol": -0.66}, "initial-state_part_in_r²SCAN_eV": 1.58, "final-state_part_in_r²SCAN_eV": -2.4}], "in_r²SCAN": {"bader_charge_without_and_with_the_hole_e": [-0.3, -1.2], "species'_gain_of_bader_electrons_with_the_hole": 0.93, "correction_for_the_hole's_images_already_included_eV": 0.0}}, {"line": "C 1s", "atom": "C5", "which_is": "C in Mo(C6H6)2, bonded to H, 2 C and Mo", "atoms_like_it_with_itself": 1, "bond_lengths_ang": {"H": [1.09], "C": [1.45, 1.46], "Mo": [2.23]}, "height_over_the_clean_face's_outermost_heavy_atom_ang": 3.0, "binding_energy_eV": {"r²SCAN": 283.75, "RPBE": 283.78, "PBEsol": 283.89}, "shifts": [{"from": "free Mo(C6H6)2's C bonded to H, 2 C and Mo", "eV": {"r²SCAN": -1.18, "RPBE": -1.32, "PBEsol": -1.08}, "initial-state_part_in_r²SCAN_eV": 1.15, "final-state_part_in_r²SCAN_eV": -2.33}], "in_r²SCAN": {"bader_charge_without_and_with_the_hole_e": [-0.17, -1.23], "species'_gain_of_bader_electrons_with_the_hole": 0.95, "correction_for_the_hole's_images_already_included_eV": -0.01}}, {"line": "C 1s", "atom": "C6", "which_is": "C in Mo(C6H6)2, bonded to H, 2 C and Mo", "atoms_like_it_with_itself": 6, "bond_lengths_ang": {"H": [1.08], "C": [1.4, 1.42], "Mo": [2.35]}, "height_over_the_clean_face's_outermost_heavy_atom_ang": 3.2, "binding_energy_eV": {"r²SCAN": 284.71, "RPBE": 284.65, "PBEsol": 284.72}, "shifts": [{"from": "free Mo(C6H6)2's C bonded to H, 2 C and Mo", "eV": {"r²SCAN": -0.23, "RPBE": -0.46, "PBEsol": -0.25}, "initial-state_part_in_r²SCAN_eV": 2.18, "final-state_part_in_r²SCAN_eV": -2.41}], "in_r²SCAN": {"bader_charge_without_and_with_the_hole_e": [-0.17, -1.3], "species'_gain_of_bader_electrons_with_the_hole": 0.88, "range_of_the_like_atoms'_initial-state_shifts_from_this_one_eV": [-0.11, 0.04], "correction_for_the_hole's_images_already_included_eV": 0.0}}, {"line": "Co 2p3/2", "atom": "Co7", "which_is": "surface Co bonded to 9 Co, and to 3 C of the species", "atoms_like_it_with_itself": 1, "bond_lengths_ang": {"Co": "2.40 to 2.58", "species C": [1.94, 2.22, 2.28]}, "height_over_the_clean_face's_outermost_heavy_atom_ang": 0.0, "doubt": "The atom has a moment, so its measured line is split by the hole's spin, and this is only about the mean of those parts.", "binding_energy_eV": {"r²SCAN": 778.46, "RPBE": 778.29, "PBEsol": 778.33}, "shifts": [{"from": "the substrate's own line", "eV": {"r²SCAN": 0.04, "RPBE": -0.01, "PBEsol": -0.02}, "initial-state_part_in_r²SCAN_eV": -0.01, "final-state_part_in_r²SCAN_eV": 0.05}], "in_r²SCAN": {"bader_charge_without_and_with_the_hole_e": [0.14, 0.02], "moment_without_and_with_the_hole_muB": [1.51, 0.25], "correction_for_the_hole's_images_already_included_eV": 0.0}}, {"line": "Co 2p3/2", "atom": "Co8", "which_is": "surface Co bonded to 9 Co, and to 2 C and Mo of the species", "atoms_like_it_with_itself": 1, "bond_lengths_ang": {"Co": "2.42 to 2.61", "species C": [2.22, 2.24], "species Mo": [2.77]}, "height_over_the_clean_face's_outermost_heavy_atom_ang": 0.3, "doubt": "The atom has a moment, so its measured line is split by the hole's spin, and this is only about the mean of those parts.", "binding_energy_eV": {"r²SCAN": 778.32, "RPBE": 778.17, "PBEsol": 778.22}, "shifts": [{"from": "the substrate's own line", "eV": {"r²SCAN": -0.09, "RPBE": -0.12, "PBEsol": -0.13}, "initial-state_part_in_r²SCAN_eV": -0.08, "final-state_part_in_r²SCAN_eV": -0.01}], "in_r²SCAN": {"bader_charge_without_and_with_the_hole_e": [0.14, 0.03], "moment_without_and_with_the_hole_muB": [1.79, 0.42], "correction_for_the_hole's_images_already_included_eV": 0.0}}, {"line": "Co 2p3/2", "atom": "Co9", "which_is": "surface Co bonded to 9 Co, and to 2 C of the species", "atoms_like_it_with_itself": 1, "bond_lengths_ang": {"Co": "2.44 to 2.59", "species C": [2.06, 2.32]}, "height_over_the_clean_face's_outermost_heavy_atom_ang": 0.2, "doubt": "The atom has a moment, so its measured line is split by the hole's spin, and this is only about the mean of those parts.", "binding_energy_eV": {"r²SCAN": 778.31, "RPBE": 778.13, "PBEsol": 778.18}, "shifts": [{"from": "the substrate's own line", "eV": {"r²SCAN": -0.11, "RPBE": -0.16, "PBEsol": -0.17}, "initial-state_part_in_r²SCAN_eV": -0.09, "final-state_part_in_r²SCAN_eV": -0.02}], "in_r²SCAN": {"bader_charge_without_and_with_the_hole_e": [0.14, 0.02], "moment_without_and_with_the_hole_muB": [1.65, 0.33], "correction_for_the_hole's_images_already_included_eV": 0.0}}, {"line": "Co 2p3/2", "atom": "Co10", "which_is": "surface Co bonded to 9 Co, and to C of the species", "atoms_like_it_with_itself": 2, "bond_lengths_ang": {"Co": "2.38 to 2.49", "species C": [2.32]}, "height_over_the_clean_face's_outermost_heavy_atom_ang": 0.0, "doubt": "The atom has a moment, so its measured line is split by the hole's spin, and this is only about the mean of those parts.", "binding_energy_eV": {"r²SCAN": 778.32, "RPBE": 778.13, "PBEsol": 778.18}, "shifts": [{"from": "the substrate's own line", "eV": {"r²SCAN": -0.09, "RPBE": -0.16, "PBEsol": -0.17}, "initial-state_part_in_r²SCAN_eV": -0.1, "final-state_part_in_r²SCAN_eV": 0.01}], "in_r²SCAN": {"bader_charge_without_and_with_the_hole_e": [0.05, -0.06], "moment_without_and_with_the_hole_muB": [1.81, 0.46], "correction_for_the_hole's_images_already_included_eV": 0.0}}], "agreement_of_the_functionals": {"shifts_whose_sign_they_agree_on": 6, "shifts_whose_sign_they_disagree_on": 0, "other_shifts_within_0.1_eV_of_zero_in_one_or_more": 4, "their_mean_span": "0.17 eV, or 38% of the shifts' mean size"}, "clean_face's_top_atoms'_binding_energies_in_r²SCAN_eV": ["Co bonded to 9 Co, 0.0 Å deep: 778.28", "Co bonded to 12 Co, 1.9 Å deep: 778.47"], "structure": {"about": "In Å, with z along the outward normal. The atoms with lines are numbered, and the rest of the species and the slab's nearest atoms follow.", "cell_ang": [[9.853, 0.0, 0.0], [-4.927, 8.533, 0.0], [0.0, 0.0, 22.0]], "atoms": ["Mo1 0.00 0.00 0.00", "C2 2.07 3.75 -0.28", "C3 0.86 3.06 0.11", "C4 2.11 0.94 0.33", "C5 1.05 1.79 0.81", "C6 -2.13 -0.06 1.00", "Co7 3.16 2.95 -2.11", "Co8 1.92 0.71 -1.86", "Co9 0.65 2.97 -1.93", "Co10 1.92 5.09 -2.16", "C 3.34 3.06 -0.18", "C 3.28 1.61 -0.34", "H 0.89 1.85 1.89", "H 0.05 3.69 0.47", "H 2.07 4.83 -0.09", "H 4.22 3.51 0.26", "H 4.24 1.10 -0.12", "H 2.47 0.15 1.00", "C 0.16 -1.61 1.73", "C -0.09 -0.37 2.33", "C -1.23 0.41 1.96", "C -1.86 -1.31 0.38", "C -0.72 -2.09 0.75", "H 1.05 -2.18 1.99", "H 0.62 0.04 3.04", "H -1.38 1.38 2.41", "H -3.00 0.51 0.71", "H -2.63 -1.73 -0.30", "H -0.53 -3.03 0.26", "Co 4.40 0.80 -2.10", "Co -1.78 -1.30 -2.08", "Co 1.90 3.65 -4.05", "Co 3.14 5.81 -4.08", "Co -0.60 0.87 -2.14", "Co 3.13 1.51 -4.03", "Co 0.68 5.79 -4.10", "Co 4.36 3.65 -4.10", "Co 0.70 -1.36 -2.13", "Co 3.15 -1.36 -2.16", "Co -1.78 2.95 -2.16", "Co -0.55 5.09 -2.19", "Co 0.67 7.22 -2.20", "Co 5.63 2.96 -2.19", "Co 4.42 5.07 -2.23", "Co 0.73 1.53 -3.99", "Co -0.53 3.64 -4.06", "Co 1.91 -0.58 -4.04", "Co 1.92 9.37 -2.19", "Co 1.93 7.93 -4.08", "Co 0.67 10.05 -4.08", "Co 1.93 -3.46 -2.17", "Co -0.54 -0.60 -4.07", "Co -0.56 7.93 -4.08"]}, "run_times": ["the ground state of a slab in VASP, in PBEsol and then RPBE and then r²SCAN (89 atoms): 7,286 s on 16 vCPUs (AMD EPYC).", "a core hole of a slab in VASP, in PBEsol and then RPBE and then r²SCAN, 10 runs (89 atoms): 5,199 to 7,593 s each on 16 vCPUs (AMD EPYC, Intel Xeon)."]}